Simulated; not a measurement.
{"formula": "Bi2WO6", "space_group": "C2/m", "property": "surface energy and band edges", "of": {"face": "(0 1 0)", "termination": "Bi2WO6, with Bi2WO6 at 1.91 Å beneath it as cut"}, "method": {"name": "r²SCAN on a slab, with HSE06 for the band edges that are marked so", "program": "dft", "known_error": "In our tests on ten faces, ionisation energies were on average 0.4 eV off in HSE06 and 0.8 in r²SCAN, and up to 1.1 and 1.7 too low (MgO), and seven faces' affinities 0.3 and 0.4 eV off on average, and up to 0.9 and 1.2; the surface energy is untested."}, "notes": ["The slab is bare and stoichiometric. A learned potential (PET-OMat) chose its cut and starting positions, from which r²SCAN relaxed it, with its middle held. A reconstruction may have been missed.", "The remaining notes are on the crystal's structure and ground state.", "A real form can lie above another if it is made at high pressure or temperature. DFT can also misrank two forms, as r²SCAN puts rutile above anatase, and hcp Co above bcc.", "With spin–orbit coupling a gap in r²SCAN is usually too narrow, so it needn't be nearer the real one than the gap without."], "caution": "Some of these results are doubtful; see the notes after them.", "structure": {"cell": {"a": 16.205, "b": 3.809, "c": 8.247, "beta": 102.09}, "sites": [["Bi", "4i", 0.167, 0, 0.07], ["Bi", "4i", 0.1798, 0, 0.6034], ["W", "4i", 0.4967, 0, 0.2961], ["O", "4i", 0.0062, 0, 0.6851], ["O", "4i", 0.2318, 0, 0.3647], ["O", "4i", 0.2526, 0, 0.8819], ["O", "4i", 0.3917, 0, 0.1615], ["O", "4i", 0.4219, 0, 0.4898], ["O", "4i", 0.4289, 0, 0.8329]], "relaxed_in": "r²SCAN", "starting_structure": "a calculated one from the Materials Project", "slab": {"atoms": 162, "thickness_A": 17.1, "surface_cell": {"a": 8.25, "b": 16.2, "gamma": 102.1}}}, "values": {"surface_energy_J_per_m2": 0.6, "ionisation_energy_eV": 6.62, "electron_affinity_eV": 4.22, "ionisation_energy_hse06_eV": 7.15, "electron_affinity_hse06_eV": 3.94, "gap_at_face_eV": 2.4, "tensile_surface_stress_averaged_over_directions_N_per_m": -0.6, "outer_atoms_move_out_from_slab_middle_A": {"Bi": {"least": -0.39, "greatest": -0.17}, "W": -0.15, "O": {"least": -0.52, "greatest": 1.12}}}, "ground_state": {"method": "r²SCAN", "program": "dft", "energy_above_hull_meV_per_atom": 22, "magnetic_order": "none"}, "notes_on_the_results": {"notes": ["Relaxing moves O atoms by up to 1.4 Å, so the values are of a face that has rearranged, and may no longer end as it was cut.", "The surface energy isn't converged with thickness: a thinner slab gives 0.69 J/m².", "The surface stress isn't converged with thickness: a thinner slab gives 0.2 N/m.", "The cut breaks 12.2 Bi–O (2.29 to 2.68 Å) and 3.1 W–O (1.91 Å) bonds per nm², besides 6.1 Bi–O (2.72 to 3.11 Å) contacts, for the two new faces together.", "The values leave out spin–orbit coupling, which takes the crystal's gap from 2.40 to 2.30 eV, and can move both band edges.", "The remaining notes are on the crystal's structure and ground state.", "The crystal lies 22 meV per atom above another structure of this formula, a measured one (COD 2108252) in space group Pca2_1.", "Without spin–orbit coupling, a wide gap in r²SCAN of an oxide of Bi is typically within about 10% of the measured edge of absorption."]}, "run_times": {"this_property": ["The learned potential PET-OMat, first guess at the structure, which DFT may not use (18 atoms): 11 s on 4 vCPUs (AMD EPYC).", "The learned potential PET-OMat, screening and relaxations of candidate slabs, 3 runs (at most 128 atoms): from 2.0 min (1 face) to 14 min (13 faces) on 16 vCPUs (Intel Xeon), summing to 19 min.", "r²SCAN relaxation in a fixed cell, 8 runs (cell with vacuum): from 18 s (36 atoms, 10 k-points, 12 steps) to 1.9 min (162 atoms, 2 k-points, 10 steps) on 16 vCPUs (AMD EPYC), summing to 6.6 min.", "r²SCAN single point, 7 runs: from 10 s (18 atoms, 54 k-points) to 42 s (36 atoms, 12 k-points, cell with vacuum) on 4 vCPUs (AMD EPYC), summing to 3.2 min.", "r²SCAN single point, 8 runs: from 9 s (18 atoms, 78 k-points) to 64 s (162 atoms, 6 k-points, cell with vacuum) on 16 vCPUs (AMD EPYC), summing to 3.8 min.", "r²SCAN single point with band energies, 4 runs (cell with vacuum): from 31 s (54 atoms, 12 k-points, bands at 24 k-points) to 4.2 min (162 atoms, 6 k-points, bands at 17 k-points) on 16 vCPUs (AMD EPYC), summing to 6.4 min.", "r²SCAN single point with band energies, 2 runs (18 atoms, 36 k-points, bands at 1 k-point): 10 to 11 s each on 4 vCPUs (AMD EPYC).", "HSE06 single point with band energies (18 atoms, 36 k-points, bands at 2 k-points): 27 s on 16 vCPUs (AMD EPYC).", "HSE06 single point, 3 runs (36 atoms, 8 k-points, cell with vacuum): 6.7 to 12 min each on 16 vCPUs (AMD EPYC), summing to 27 min.", "HSE06 single point (108 atoms, 2 k-points, cell with vacuum): 25 min on 32 vCPUs (AMD EPYC).", "Together these used 30 vCPU-hours.", "These runs were for 4 cuts of its faces together."]}}